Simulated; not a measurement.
{"step": "SiI2* → SiI* + I*", "face": "TiSi(210)", "about": "Part of a network of reactions for the thermal atomic layer deposition of TiSi on itself. The slab was cut from the crystal at rev-vdW-DF2's lattice (a = 6.520, b = 3.632, c = 4.994 Å), and is 8.2 Å thick, with its lowest 56% of atoms held and Si outermost. In rev-vdW-DF2 it had the lowest surface energy of 38 endings of 9 low-index faces that aren't polar, each in its smallest cell, at chemical potentials midway between those of the film's equilibria with its two neighbouring solids. In rev-vdW-DF2's tests of this slab with Cl, CO and an adatom, a finer k-mesh than the energies' moved an energy of adsorption by up to 0.005 eV (0.3%), a wider cell (where the site was the same) by 0.006 eV (0.4%), and more held layers by 0.03 eV (1.6%), where the percentages are of those energies' mean size.", "method": "Plane-wave PAW DFT in our DFT code. rev-vdW-DF2 made the structures and vibrations, from starts that learned potentials proposed, and r²SCAN+rVV10, optB88-vdW and RPBE are single points on those structures. optB88-vdW is close kin to rev-vdW-DF2, so their agreement shows little, and RPBE has no dispersion, so it binds large fragments too weakly. A star marks what is adsorbed. Each fragment is alone in its cell on a clean face, where a film that grows is crowded and rough. Energies are electronic, with no zero-point energy unless they say so. The slab is Ti32Si32, with its lowest 36 atoms held, in a cell of 0.97 nm² by 25 Å, with a dipole correction. Its k-mesh is 2×2 shifted for structures and 3×3 shifted for energies, which are extrapolated from a Gaussian smearing of 0.2 eV. Each energy had a search for lower electronic states. rev-vdW-DF2's also tested for a magnet, and the other methods have spin only where it found one. Wavenumbers are with the slab held still, so by the reduced mass the stretch of a bond to one of its atoms is too low, by up to about half where that atom is much the lighter. Reactants and products are each at their lowest found, and apart, from runs that aren't among those timed here. Free molecules and solids were relaxed in rev-vdW-DF2 too, in cells and meshes of their own, and each method has one cutoff for them and the slab. Atoms count as bonded within 1.22 times the sum of their covalent radii plus 0.1 Å, and hollows of different stacking aren't told apart.", "search": "The learned potential PET-MAD began 18 scans and 40 guesses with the bonds half made, and refined the lowest, which it also tried at 24 other places. Another learned potential climbed from 32 copies of the lowest tops. DFT tried 4 of the lowest paths, and a lower one may exist. Moves between sites and conformers are taken to be faster than the step. One calculator jumped between all these structures, which is the likely cause of any warning on its trajectory's energy.", "known_errors": ["Against 15 barriers of small molecules on Ru, Rh, Ir and NiAl, derived from measurements (three are those of functionals that match molecular beams, one of them RPBE), the mean absolute error was 0.41 eV (46% of the mean size) in rev-vdW-DF2, 0.50 (55%) in r²SCAN+rVV10, 0.35 (39%) in optB88-vdW and 0.16 (18%) in RPBE. On average rev-vdW-DF2 put the 7 from the gas 0.56 eV (77%) too low, the 5 splittings on the surface 0.29 eV (31%) too low and the 3 recombinations 0.28 eV (22%) too high. In rev-vdW-DF2, 29 differences between them of over 0.2 eV (0.87 on average) were 58% off, and 86% had the right sign. So rev-vdW-DF2 missed our pass mark (0.2 eV and 25%, with differences under 50% off and 85% right in sign). RPBE met it. Trends between faces are barely tested. No measured case had a halogen, a precursor or a large ligand, or was on Mo or a silicide.", "A random 162 steps were searched again on PET-MAD alone, about three times as hard and from another seed. In rev-vdW-DF2 its top was over 0.1 eV lower (about 14% of a typical barrier) in 24, and that much higher in 11. Only 10 of the lower ones were converged saddles that lead to the products, and those were at most 0.5 eV lower.", "As a test of the program alone, VASP made r²SCAN+rVV10 single points on the same structures for 1099 steps of smaller fragments without spin. Its barriers differed from our DFT code's by a mean 0.004 eV (0.6% of their mean size), and by at most 0.03."], "outcome": "The top is a saddle that was converged on DFT's forces, with a negative curvature along its mode. DFT relaxations from its two sides gave the structures before and after it. Those could stop at 0.05 eV/Å, so either may be a shelf and no true minimum.", "top_above_the_reactants_eV": {"rev-vdW-DF2": 0.14, "r²SCAN+rVV10": 0.17, "optB88-vdW": 0.07, "RPBE": 0.05, "range": "0.12 eV, 112% of their mean size (0.10 eV without RPBE)"}, "top_above_the_free_molecule_eV": {"rev-vdW-DF2": -2.87, "r²SCAN+rVV10": -2.96, "optB88-vdW": -2.84, "RPBE": -1.68, "range": "1.28 eV, 49% of their mean size (0.12 eV without RPBE)", "signs": "agree"}, "reaction_energy_eV": {"rev-vdW-DF2": 0.13, "r²SCAN+rVV10": 0.14, "optB88-vdW": 0.12, "RPBE": 0.08, "range": "0.06 eV, 51% of their mean size (0.02 eV without RPBE)", "signs": "agree"}, "rates": {"about": "By transition-state theory, at kT/h over the highest in free energy of the top and the two sides, with no tunnelling, diffusion or count of equivalent paths. Where two fragments meet, a constant is per site, and is to be multiplied by both coverages. The adsorbate's atoms vibrate harmonically on a rigid slab, with imaginary modes and those under 50 cm⁻¹ raised to that, which understates the entropy of what is loosely bound.", "°C": [200, 300, 400], "forward": {"rev-vdW-DF2_zero_point_change_to_the_top_eV": -0.01, "rev-vdW-DF2_prefactor_over_the_top_at_300_°C_per_s": "3.4e+12", "log10_rate_constant_per_s": {"rev-vdW-DF2": [11.2, 11.4, 11.6], "r²SCAN+rVV10": [10.8, 11.1, 11.3], "optB88-vdW": [11.8, 12.0, 12.1], "RPBE": [12.1, 12.2, 12.2], "range": [1.3, 1.1, 0.9], "range_without_RPBE": [1.0, 0.9, 0.8]}}, "backward": {"rev-vdW-DF2_zero_point_change_to_the_top_eV": -0.01, "rev-vdW-DF2_prefactor_over_the_top_at_300_°C_per_s": "2.8e+12", "log10_rate_constant_per_s": {"rev-vdW-DF2": [12.4, 12.4, 12.4], "r²SCAN+rVV10": [12.2, 12.3, 12.3], "optB88-vdW": [13.0, 13.0, 12.9], "RPBE": [12.9, 12.8, 12.8], "range": [0.8, 0.7, 0.6], "range_without_RPBE": [0.8, 0.7, 0.6]}}, "from_the_gas": {"about": "Of an ideal gas that is trapped at every collision, and then either leaves or takes this step, on 15 sites a nm².", "collisions_per_site_and_s_at_10_Pa": [4800.0, 4400.0, 4000.0], "log10_chance_per_collision": {"rev-vdW-DF2": [0.0, 0.0, 0.0], "r²SCAN+rVV10": [0.0, 0.0, 0.0], "optB88-vdW": [0.0, 0.0, 0.0], "RPBE": [0.0, 0.0, 0.0], "range": [0.0, 0.0, 0.0], "range_without_RPBE": [0.0, 0.0, 0.0]}}}, "in_rev-vdW-DF2": {"apart": {"SiI2*": "I to 1 Ti; Si to 1 Si and 2 Ti; I to 2 Ti", "I*": "I to 2 Ti", "SiI*": "Si to 1 Si and 2 Ti; I to 1 Ti"}, "along_the_path": {"before": {"eV_against_the_top_on_the_structures_mesh": -0.13, "parting_Si2–I3_Å": 2.68, "bonded": "I to 1 Ti (×2); Si to 1 Si and 1 Ti"}, "top": {"eV_against_the_top_on_the_structures_mesh": 0.0, "parting_Si2–I3_Å": 3.41, "bonded": "I to 1 Ti (×2); Si to 1 Si and 2 Ti"}, "after": {"eV_against_the_top_on_the_structures_mesh": -0.09, "parting_Si2–I3_Å": 4.4, "bonded": "I to 1 Ti (×2); Si to 1 Si and 2 Ti"}}, "at_the_top": {"bonds_to_the_slab_Å": {"I1–Ti(s)": [2.83], "Si2–Ti(s)": [2.47, 2.98], "Si2–Si(s)": [2.8], "I3–Ti(s)": [2.71]}, "own_bonds_Å": {"I1–Si2": 2.57}, "bader_charge_e": -0.71, "bader_charges_e": {"I1": -0.39, "Si2": 0.16, "I3": -0.48}, "work_function_eV": {"clean": 4.59, "with_it": 4.78}, "d_band_centre_of_the_bonded_atoms_when_clean_eV": 1.03, "largest_move_of_a_slab_atom_Å": 0.24, "wavenumbers_cm-1": "84i 29 37 39 65 89 115 159 320", "structure_Å": "I1 0.00 0.00 2.52; Si2 0.83 2.21 1.50; I3 -1.85 4.05 2.53; Ti(s) 0.44 -0.15 -0.28; Ti(s) 1.10 2.95 -0.85; Si(s) 2.79 0.86 0.02; Ti(s) -1.81 4.28 -0.18"}}, "notes": ["No barrier was sought between the gas and its adsorbed state.", "In optB88-vdW, RPBE the top lies below the reactants or the products, so the barrier is only the rise to the higher of those."], "run_times": ["a search for a fragment's poses with the learned potential PET-MAD (67 atoms): 301 s on 16 vCPUs (Intel Xeon).", "a search for a step's saddles with the learned potential PET-MAD (67 atoms): 499 s on 16 vCPUs (Intel Xeon).", "rev-vdW-DF2 search for a saddle and its ends in our DFT code, with the learned potential PET-MAD choosing the steps, 2 runs (67 atoms): 331 to 353 s each on 16 vCPUs (AMD EPYC, Intel Xeon).", "rev-vdW-DF2 relaxation of a slab in our DFT code (64 atoms): 52 s on 16 vCPUs (Intel Xeon).", "rev-vdW-DF2 single point on a slab in our DFT code, with a search for lower electronic states, 3 runs (64 to 67 atoms): 60 to 754 s each on 16 vCPUs (AMD EPYC, Intel Xeon).", "r²SCAN+rVV10 single point on a slab in our DFT code, with a search for lower electronic states, 2 runs (64 to 67 atoms): 265 to 346 s each on 16 vCPUs (Intel Xeon).", "optB88-vdW single point on a slab in our DFT code, with a search for lower electronic states, 2 runs (64 to 67 atoms): 72 to 148 s each on 16 vCPUs (Intel Xeon).", "RPBE single point on a slab in our DFT code, with a search for lower electronic states, 2 runs (64 to 67 atoms): 32 to 36 s each on 16 vCPUs (Intel Xeon).", "searches for saddles and their ends with a learned potential, and not DFT (67 atoms): 15 s on one shared H100.", "rev-vdW-DF2 force constants of an adsorbate by finite differences in our DFT code (67 atoms): 462 s on 16 vCPUs (Intel Xeon)."]}